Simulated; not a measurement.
{"formula": "MnPd5Pt6", "space_group": "Immm", "property": "electric field gradients and quadrupole couplings", "method": {"name": "r²SCAN", "program": "dft", "known_error": "In our tests on 74 crystals, none a known magnet or with a U, 83 quadrupole couplings lay typically 10% from the measured ones, but small ones can be far off, and in four salts with nearly degenerate d orbitals Fe's Mössbauer splittings were mostly 1.6 to 3 times too large."}, "notes": ["Spin–orbit coupling is left out, which can move the gradients at and beside Pt. In our tests it moved some heavy elements' by next to nothing, and Bi's in Bi₂Se₃ by over half.", "The gradients are those of the magnetic state, whose order, uneven filling of the orbitals or slight distortion can give a site a gradient or an asymmetry that the structure's symmetry forbids.", "The remaining notes are on the crystal's structure and ground state.", "r²SCAN can give a metal moments that are too large, or that the real one lacks, and can choose the wrong order."], "caution": "Some of these results are doubtful; see the notes after them.", "values": {"sites": null}, "structure": {"cell": {"a": 3.898, "b": 7.896, "c": 11.718}, "sites": [["Mn", "2a", 0, 0, 0], ["Pd", "2d", 0.5, 0, 0.5], ["Pd", "4i", 0, 0, 0.335], ["Pd", "4j", 0.5, 0, 0.1638], ["Pt", "4h", 0, 0.2539, 0.5], ["Pt", "8l", 0, 0.248, 0.1659]], "relaxed_in": "r²SCAN", "starting_structure": "a calculated one from the Alexandria database"}, "ground_state": {"method": "r²SCAN", "program": "dft", "energy_above_hull_meV_per_atom": 16, "magnetic_order": "antiferromagnetic"}, "notes_on_the_results": {"notes": ["The gradients are for atoms at rest. Vzz is the tensor's principal value of largest size, in 10²¹ V/m², and η its asymmetry. A site's number counts its element's sites in the structure's order. None is given as a value, since a gradient at Pt didn't settle.", "The gradient at Pt1 didn't settle, since its Vzz of about −0.66 changes by 0.25 on a coarser mesh of k-points.", "At Pt2, Vzz = +1.09 at 76° to its shortest bond (to Pt) and η = 0.34. A coarser mesh of k-points changes it by 15%.", "By Löwdin's projections, Pt2's d orbitals hold 8.99 electrons, and dxy + dx²−y² − (dxz + dyz)/2 − dz² is −0.07, with z along the axis of Vzz. These counts move charge from anions to cations, so they compare only between sites with like neighbours, and to about 0.03 electron. A positive imbalance makes Vzz more positive, but uneven p orbitals, which aren't counted, often outweigh it.", "Vzz at other sites: Mn +0.49 (with η = 0.90, so of unsure sign), Pd1 −2.06, Pd2 +2.25, Pd3 +0.75.", "At another element's site that isn't called unsure, a coarser mesh of k-points may change the gradient by up to a quarter, or by 0.04 × 10²¹ V/m² where it is small."]}, "run_times": {"this_property": ["r²SCAN single point with electric field gradients, 2 runs (24 atoms, spin-polarised, 800 eV cutoff): 4.9 min (270 k-points) and 22 min (528 k-points) on 16 vCPUs (AMD EPYC).", "r²SCAN single point (24 atoms, 270 k-points, spin-polarised): 81 s on 16 vCPUs (AMD EPYC).", "Together these used 7.4 vCPU-hours."]}}